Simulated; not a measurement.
{"formula": "CuScOS", "space_group": "R-3m", "property": "lattice thermal conductivity", "of": {"temperature_K": 300}, "method": {"name": "the phonons' Boltzmann equation with three-phonon, four-phonon and isotope scattering, and wave-like tunnelling between branches, on forces from r²SCAN", "program": "The DFT code, phono3py 4.13 and FourPhonon 1.3, with our own scripts for the force constants", "known_error": "In our test of r²SCAN near 300 K on 7 crystals with such strongly damped phonons, it was typically a factor of 1.4 from the measured value, and mostly too low."}, "notes": ["The crystal is taken as perfectly ordered, and any mixing of its elements on one kind of site, as in a solid solution, would usually lower the conductivity, and greatly if their masses differ widely.", "The conductivity is a mean over directions, for the perfect lattice as it is at 0 K, whether or not that survives to this temperature.", "The force constants were fitted to the forces in 108 randomly displaced supercells, with Born charges found by perturbation theory with r²SCAN.", "The strongest bonds set the cubic forces' share, which says little of a loosely held atom.", "The carriers' medians are weighted by the heat that each mode carries, and that of the free path needn't be the product of the other two. These medians follow whichever modes still carry the heat, so more scattering can raise them.", "Branches are counted from the lowest at each wavevector.", "The phonons' mesh has 1,521 wavevectors, and a listed mode's share of the heat is that of all its equivalent wavevectors together. The modes nearest Γ also stand for the longer waves that the mesh misses, so their shares, and those of the lowest frequencies, depend on the mesh.", "Tunnelling between branches is in the conductivity, and is left out of the shares of the heat and of the medians.", "Wavevectors q are in the reciprocal axes of the conventional cell.", "The remaining notes are on the crystal's structure and ground state.", "r²SCAN puts Cu's and Ag's filled d levels too high, so such a compound's gap is typically 0.6 to 1.1 eV too narrow, and can close."], "caution": "Some of these results are doubtful; see the notes after them.", "structure": {"cell": {"a": 3.626, "c": 28.661}, "sites": [["Cu", "6c", 0, 0, 0.1919], ["Sc", "6c", 0, 0, 0.3786], ["O", "6c", 0, 0, 0.3056], ["S", "6c", 0, 0, 0.1074]], "relaxed_in": "r²SCAN", "starting_structure": "a calculated one from the Alexandria database"}, "values": {"conductivity_W_per_m_K": 2.7, "conductivity_by_axis_W_per_m_K": {"a": 2.9, "b": 2.9, "c": 2.4}, "isotopically_pure_conductivity_W_per_m_K": 2.8, "conductivity_in_100_nm_grains_W_per_m_K": 2.2, "conductivity_by_axis_within_one_100_nm_grain_W_per_m_K": {"a": 2.4, "b": 2.4, "c": 1.8}, "frequency_below_which_heat_is_carried_in_100_nm_grains_cm-1": {"50%": 96, "90%": 292}, "percent_of_heat_by_the_lowest_three_branches_in_100_nm_grains": 46, "lattice_thermal_diffusivity_mm2_per_s": 1.0, "isochoric_heat_capacity_MJ_per_m3_K": 2.63, "heat_carriers": {"median_free_path_nm": 13, "median_speed_km_per_s": 2.9, "median_lifetime_ps": 4.5, "percent_of_heat_capacity_that_carries_half_the_heat": 0.72}, "frequency_below_which_heat_is_carried_cm-1": {"50%": 65, "90%": 273}, "percent_of_heat_by_frequency_cm-1": {"0 to 50": 31, "50 to 100": 30, "100 to 150": 10, "150 to 200": 12, "200 to 250": 5, "250 to 300": 5, "300 to 350": 2, "over 350": 5}, "percent_of_heat_by_branch": {"1": 17, "2": 18, "3": 21, "4": 6, "5": 5, "6": 1, "7 to 24": 32}, "modes_that_carry_the_most_heat": [{"branch": 3, "at": "q = (1/13, 0, 0)", "equivalent_wavevectors": 6, "frequency_cm-1": 51, "speed_km_per_s": 5.7, "lifetime_ps": 11, "percent_of_heat": 4.9}, {"branch": 1, "at": "q = (1/13, 0, 0)", "equivalent_wavevectors": 6, "frequency_cm-1": 25, "speed_km_per_s": 2.9, "lifetime_ps": 37, "percent_of_heat": 4.2}, {"branch": 3, "at": "q = (0, 0, 1/3)", "equivalent_wavevectors": 2, "frequency_cm-1": 26, "speed_km_per_s": 6.7, "lifetime_ps": 49, "percent_of_heat": 3.8}, {"branch": 2, "at": "q = (1/13, 0, 1/3)", "equivalent_wavevectors": 6, "frequency_cm-1": 33, "speed_km_per_s": 3.5, "lifetime_ps": 22, "percent_of_heat": 3.0}, {"branch": 3, "at": "q = (0, 1/13, 1/3)", "equivalent_wavevectors": 6, "frequency_cm-1": 59, "speed_km_per_s": 5.8, "lifetime_ps": 7.8, "percent_of_heat": 2.9}, {"branch": 1, "at": "q = (1/13, 0, 1/3)", "equivalent_wavevectors": 6, "frequency_cm-1": 30, "speed_km_per_s": 3.2, "lifetime_ps": 24, "percent_of_heat": 2.7}, {"branch": 2, "at": "q = (1/13, 0, 0)", "equivalent_wavevectors": 6, "frequency_cm-1": 31, "speed_km_per_s": 3.8, "lifetime_ps": 13, "percent_of_heat": 2.4}, {"branch": 2, "at": "q = (0, 1/13, 1/3)", "equivalent_wavevectors": 6, "frequency_cm-1": 31, "speed_km_per_s": 3.4, "lifetime_ps": 18, "percent_of_heat": 2.2}], "heat_capacity_weighted_anharmonic_linewidth_percent_of_frequency": 5.4, "cubic_forces_at_classical_thermal_displacements_percent_of_harmonic": 18, "four_phonon_percent_of_heat_carrying_phonons_scattering": 14, "tunnelling_percent_of_conductivity": 11}, "ground_state": {"method": "r²SCAN", "program": "dft", "energy_above_hull_meV_per_atom": 50, "magnetic_order": "none"}, "notes_on_the_results": {"notes": ["The conductivity would be 19% higher without four-phonon scattering, and 1% lower in the relaxation-time approximation.", "Our own correction for the longest sound waves, which phono3py's mesh samples poorly, gives 10% of the conductivity.", "The grains' walls are taken to scatter every phonon. The conductivity in grains includes 0.31 W/(m K) of tunnelling, which was calculated again with the walls' scattering added to the modes' widths. The values by axis within one grain include tunnelling.", "Tunnelling isn't calculated again for the mean values without four-phonon scattering and with one isotope of each element, but is held at 0.31 W/(m K).", "By the fitted force constants, the lowest optical mode at Γ is 104 cm⁻¹, moving the atoms mostly perpendicular to c, with 44% of its kinetic energy on Sc, 43% on Cu and 12% on O; and the lowest mode of the waves that double the cell, at q = (0, 0, 3/2), is 62 cm⁻¹, moving the atoms mostly perpendicular to c, with 77% of its kinetic energy on Cu and 21% on S. A mode can be low because its atoms are heavy, so these shares needn't show which atom is held most loosely.", "At 300 K its phonons are strongly damped. Heat then also shifts their frequencies, which is left out, and can change the value by a third or more.", "A separate calculation of its harmonic spectrum, by frozen waves, found no imaginary mode at its own wavevectors."]}, "run_times": {"this_property": ["Drawing of randomly displaced supercells: 2 s on 4 vCPUs (Intel Xeon).", "r²SCAN single point, 96 runs: from 11 s (24 atoms, 20 k-points) to 37 s (32 atoms, 20 k-points) on 4 vCPUs, summing to 40 min.", "r²SCAN single point, 16 runs: from 12 s (24 atoms, 48 k-points) to 24 s (40 atoms, 36 k-points) on 16 vCPUs (AMD EPYC), summing to 4.0 min.", "r²SCAN DFPT permittivity and Born charges with their ground state (8 atoms, 169 k-points, further k-points of its own for the field's response): 26 s on 16 vCPUs (AMD EPYC).", "phono3py and FourPhonon, phonon Boltzmann transport with three-phonon scattering and randomly sampled four-phonon processes, after a fit of force constants to given forces (8 atoms, 1,521 three-phonon q-points): 4.8 min on 16 vCPUs (AMD EPYC).", "Together these used 5.1 vCPU-hours."]}}